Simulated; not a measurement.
{"formula": "Cu2Au6Zn", "space_group": "C2/m", "property": "relaxed structure and formation energy", "method": {"name": "r²SCAN", "program": "dft", "known_error": "On alloys and other crystals with few anions or none in our tests, it missed measured formation enthalpies by 0.05 eV per atom and volumes by 1.5% on average. Its competing phases and elements may have used any of our builds. Put on one zero, their energies agreed within 0.13 meV per atom in nine of ten, but about one magnetic run in fifty ended in another state."}, "notes": ["A learned potential took the relaxation's first steps, and DFT finished it. No distortion of lower symmetry was looked for, except any that an order of spins or orbitals brings, so the crystal may be unstable against one.", "The values with spin–orbit coupling rest on a further run, with no atom moved. All the others leave it out.", "The hull is built from a list of measured and predicted phases of these elements, in the same method. Most of those were relaxed by a learned potential and then loosely by DFT, which in a few left the potential's cell as it was.", "In our tests the cohesive energies of 22 transition metals missed by 0.4 eV per atom on average, and a compound carries its elements' errors in proportion.", "The states at the Fermi level are averaged over about 0.1 eV.", "A label such as Au1 counts that element's sites, in the structure's order.", "The formation energy is relative to fcc Cu, fcc Au and hcp Zn."], "values": {"formation_energy_eV_per_atom": -0.082, "energy_above_hull_meV_per_atom": 13, "cohesive_energy_eV_per_atom": 3.39, "band_gap_eV": 0.0, "states_at_fermi_level_per_eV_per_atom": 0.24, "unenhanced_sommerfeld_coefficient_mJ_per_K2_per_mol_of_atoms": 0.58, "density_g_per_cm3": 15.98, "volume_Å3_per_atom": 15.87, "magnetic_order": "none", "formation_energy_with_spin_orbit_eV_per_atom": -0.091, "band_gap_with_spin_orbit_eV": 0.0, "states_at_fermi_level_with_spin_orbit_per_eV_per_atom": 0.25, "dimensions_of_bonding": 3, "is_polar": false, "nearest_neighbours_Å": {"Au–Zn": 2.63, "Cu–Au": 2.71}, "neighbours": {"Cu": "10 Au at 2.71 to 2.86 Å and 2 Zn at 2.95 Å [cuboctahedron]", "Au1": "1 Zn at 2.63 Å, 3 Cu (2 at 2.72 and 1 at 2.75 Å) and 8 Au at 2.81 to 3.13 Å [cuboctahedron]", "Au2": "3 Cu (1 at 2.78 and 2 at 2.83 Å) and 9 Au at 2.80 to 2.97 Å [cuboctahedron]", "Au3": "3 Zn (2 at 2.69 and 1 at 2.86 Å), 4 Cu (1 at 2.71, 2 at 2.84 and 1 at 2.86 Å) and 5 Au (2 at 2.82, 2 at 2.86 and 1 at 2.91 Å) [cuboctahedron]", "Zn": "8 Au (2 at 2.63, 4 at 2.69 and 2 at 2.86 Å) and 4 Cu at 2.95 Å [cuboctahedron]"}, "lowest_mixture_of_other_formulas": [{"formula": "Cu2Au3", "space_group": "I4/mmm", "share_of_atoms": 0.556, "formation_energy_eV_per_atom": -0.05, "structure_is_from": "Alexandria"}, {"formula": "Au3Zn", "space_group": "Cmce", "share_of_atoms": 0.444, "formation_energy_eV_per_atom": -0.149, "structure_is_from": "the Materials Project"}], "energy_above_that_mixture_meV_per_atom": 12}, "structure": {"cell": {"a": 8.674, "b": 4.048, "c": 8.387, "beta": 104.08}, "sites": [["Cu", "4i", 0.3231, 0, 0.7709], ["Au", "4i", 0.0032, 0, 0.314], ["Au", "4i", 0.3346, 0, 0.4428], ["Au", "4i", 0.3397, 0, 0.0976], ["Zn", "2a", 0, 0, 0]], "relaxed_in": "r²SCAN", "before_relaxation": {"source": "a calculated one from the Alexandria database", "space_group": "C2/m", "cell": {"a": 8.707, "b": 4.153, "c": 8.467, "beta": 104.45}, "sites": [["Cu", "4i", 0.3261, 0, 0.7716], ["Au", "4i", 0.0001, 0, 0.3157], ["Au", "4i", 0.3335, 0, 0.4428], ["Au", "4i", 0.3395, 0, 0.0982], ["Zn", "2a", 0, 0, 0]]}}, "notes_on_the_results": {"notes": ["The crystal lies 13 meV per atom above another structure of this formula, one built by analogy with a form of Pd₆Cu₂Zn, in space group Fmmm. That structure has a formation energy of −0.095 eV per atom and 15.8 Å³ per atom, and is listed with 9 atoms in its primitive cell. On its own mesh of k-points, that structure's gap is zero in r²SCAN.", "No lower state came from starting with parallel spins."]}, "run_times": {"relaxation_and_ground_state": ["The learned potential PET-MAD, first guess at the structure, which DFT may not use (9 atoms): 12 s on 4 vCPUs (Intel Xeon).", "r²SCAN single point, 2 runs (9 atoms): 16 s (72 k-points, spin-polarised) and 23 s (240 k-points, light settings) on 4 vCPUs (Intel Xeon).", "r²SCAN single point, 3 runs (9 atoms): from 7 s (240 k-points, spin-polarised, light settings) to 14 s (576 k-points) on 16 vCPUs (Intel Xeon), summing to 32 s.", "r²SCAN relaxation, 2 runs (9 atoms): 15 s (288 k-points, 6 steps) and 30 s (576 k-points, 4 steps) on 16 vCPUs (Intel Xeon).", "r²SCAN single point with band energies (9 atoms, 300 k-points, bands at 414 k-points): 28 s on 16 vCPUs (Intel Xeon).", "r²SCAN single point with density of states (9 atoms, 144 k-points, 1,152-point k-mesh for the density of states): 23 s on 16 vCPUs (Intel Xeon).", "r²SCAN+SOC single point with density of states (9 atoms, 144 k-points, 1,152-point k-mesh for the density of states): 54 s on 16 vCPUs (Intel Xeon).", "Together these used 52 vCPU-minutes."]}}